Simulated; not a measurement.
{"formula": "BiMnNbO5", "space_group": "P-1", "property": "electric field gradients and quadrupole couplings", "method": {"name": "r²SCAN+U (U = 1.7 eV on Mn)", "program": "dft", "known_error": "In our tests on 74 crystals, none a known magnet or with a U, 83 quadrupole couplings lay typically 10% from the measured ones, but small ones can be far off, and in four salts with nearly degenerate d orbitals Fe's Mössbauer splittings were mostly 1.6 to 3 times too large."}, "notes": ["The gradients are for atoms at rest. Vzz is the tensor's principal value of largest size. A coupling is the size of eQVzz/h, for the isotope's tabulated quadrupole moment Q (Stone, IAEA, INDC(NDS)-0833, 2021, and for Bi arXiv:2503.19488). A site's number counts its element's sites in the structure's order. The gradients are calculated with harder PAW data than usual, which can change the gradients at elements other than Bi by about a tenth.", "Spin–orbit coupling is left out, which can move the gradients at and beside Bi. In our tests it moved some heavy elements' by next to nothing, and Bi's in Bi₂Se₃ by over half.", "The gradients are those of the magnetic state, whose order, uneven filling of the orbitals or slight distortion can give a site a gradient or an asymmetry that the structure's symmetry forbids. Where it makes a site's atoms differ, the largest is given. An NQR line leaves out the hyperfine field of that order, which would split it.", "The remaining notes are on the crystal's structure and ground state.", "In our tests on oxides, the gap in r²SCAN with a U missed measured ones by 0.5 eV on average, and was about as often too wide as too narrow.", "With spin–orbit coupling a gap in r²SCAN+U is usually too narrow, so it needn't be nearer the real one than the gap without.", "r²SCAN+U can choose the wrong magnetic order, or give one to a crystal that really has none."], "caution": "Some of these results are doubtful; see the notes after them.", "structure": {"cell": {"a": 5.435, "b": 7.114, "c": 7.24, "alpha": 109.85, "beta": 107.92, "gamma": 95.36}, "sites": [["Bi", "2i", 0.0909, 0.2492, 0.0295], ["Mn", "2i", 0.3318, 0.8707, 0.7385], ["Nb", "2i", 0.3417, 0.3147, 0.6091], ["O", "2i", 0.0778, 0.2827, 0.3559], ["O", "2i", 0.2242, 0.1565, 0.7384], ["O", "2i", 0.2623, 0.0009, 0.0511], ["O", "2i", 0.3693, 0.7613, 0.4403], ["O", "2i", 0.4546, 0.5925, 0.7894]], "relaxed_in": "r²SCAN+U (U = 1.7 eV on Mn)", "starting_structure": "a calculated one from the Open Quantum Materials Database"}, "values": {"sites": {"Bi": {"Vzz_1e21_V_per_m2": -74.2, "asymmetry": 0.26, "Vzz_axis": "towards a neighbouring O", "isotope": "209Bi", "quadrupole_coupling_size_MHz": 757, "highest_NQR_line_MHz": 125}, "Mn": {"Vzz_1e21_V_per_m2": 2.02, "asymmetry": 0.08, "isotope": "55Mn", "quadrupole_coupling_size_MHz": 16.1, "highest_NQR_line_MHz": 4.82}, "Nb": {"Vzz_1e21_V_per_m2": 3.82, "asymmetry": 0.49, "isotope": "93Nb", "quadrupole_coupling_size_MHz": 29.6, "highest_NQR_line_MHz": 4.83}, "O1": {"Vzz_1e21_V_per_m2": -3.17, "asymmetry": 0.84, "isotope": "17O", "quadrupole_coupling_size_MHz": 1.96, "highest_NQR_line_MHz": 0.532}, "O2": {"Vzz_1e21_V_per_m2": -2.89, "asymmetry": 0.78, "isotope": "17O", "quadrupole_coupling_size_MHz": 1.79, "highest_NQR_line_MHz": 0.491}, "O3": {"Vzz_1e21_V_per_m2": 5.88, "asymmetry": 0.77, "isotope": "17O", "quadrupole_coupling_size_MHz": 3.64, "highest_NQR_line_MHz": 1.0}, "O4": {"Vzz_1e21_V_per_m2": 2.0, "asymmetry": 0.36, "isotope": "17O", "quadrupole_coupling_size_MHz": 1.24, "highest_NQR_line_MHz": 0.363}, "O5": {"Vzz_1e21_V_per_m2": -2.06, "asymmetry": 0.91, "isotope": "17O", "quadrupole_coupling_size_MHz": 1.27, "highest_NQR_line_MHz": 0.341}}}, "ground_state": {"method": "r²SCAN+U", "program": "dft", "energy_above_hull_meV_per_atom": 48, "magnetic_order": "antiferromagnetic"}, "notes_on_the_results": {"notes": ["By Löwdin's projections, Bi's p orbital along the axis of Vzz holds 0.71 electrons, and the two across it 0.50 each on average. These counts move charge from anions to cations, so they compare only between sites with like neighbours, and to about 0.03 electron. In our tests such counts followed large changes of a gradient, but not always those of about 10%.", "Where the asymmetry is near 1, Vzz's sign and axis say little.", "The remaining notes are on the crystal's structure and ground state.", "The ground state's band edges weren't searched for again with spin–orbit coupling, so its gap with that may be too wide."]}, "run_times": {"this_property": ["r²SCAN+U single point with electric field gradients (32 atoms, 105 k-points, spin-polarised, 800 eV cutoff): 4.5 min on 16 vCPUs (AMD EPYC).", "r²SCAN+U single point (32 atoms, 105 k-points, spin-polarised): 93 s on 16 vCPUs (AMD EPYC).", "Together these used 96 vCPU-minutes."]}}